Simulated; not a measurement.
{"material": "amorphous SiO₂/largely crystalline HfO₂ with an oxide layer of 75% Ta and 25% Ca", "family": "dipole layers between amorphous silica and largely crystalline hafnia", "design": {"dopant": "Ca", "codopant": "Ta", "share": 75}, "added_cations_1e14_per_cm2": {"Ca": 1.81, "Ta": 5.44}, "method": "Learned potentials made this structure. NEP89 quenched the two films, and PET-MAD relaxed them, and then, with every mass set to 25 u, melted the middle of the stack at 5000 K, held it at 3200 K for 4.5 ps, cooled it to 1400 K in 9 ps and then to 100 K, and relaxed it. r²SCAN in our DFT code at 500 eV (PAW, Γ point, dipole correction) then relaxed it for up to 12 steps, towards 0.12 eV/Å. Atoms tagged 0 stayed where the potentials put them, and those tagged 2 moved as one body. The undoped stacks' and crystalline oxides' values were calculated beforehand in our DFT code, with the same PAW files. A threshold shift is the vacuum step of a blank, which is the same stack with a layer of HfO₂, less this stack's.", "check_against_measurements": {"summary": "This method missed its check against measured shifts twice. At first, against the stack with no layer, only three of La, Al, Y, Mg and Sc had the right sign, where four were asked. The blank was brought in after that, and Ti, Ta, Sr and three lanthanides were tried, the last with Y standing in for them in the melt. Differences between layers were then 0.32 V off (root mean square), where 0.25 was allowed and predicting no change gives 0.44. Against the blank, ten of the 11 shifts were too negative, and two of the three measured as positive weren't reproduced. The most negative shift was about twice the largest reported for it, and for the four new elements with negative measured shifts, differences were no better than predicting none. So the check supports a large change's direction, and not its size. Most measured doses are unknown, and two values are inferred from abstracts. The other elements, and the gap, thickness and energy, are unchecked.", "properties": {"threshold shift": {"bar": "missed, with differences between layers 0.32 V off, where 0.25 was allowed and predicting no change gives 0.44, and two of three measured positive shifts not reproduced", "least_change_taken_as_resolved": "0.75 V"}}}, "limits": "There is no silicon channel, gate metal or fixed charge, and the layer was put at the interface by hand. The potentials have no explicit long-range electrostatics. PET-MAD's energies favour large dipoles more than r²SCAN's do, so it probably exaggerates differences between layers. The slab's free faces can set its gap. The melt's height is fixed by an assumed volume for each oxide, which the added thickness mostly repeats.", "zero_of_the_shifts": "The blank only adds HfO₂ to HfO₂, which should shift nothing, yet its vacuum step lies 0.26 ± 0.05 V from that of the stack with no layer, for an unknown cause. So the zero of these shifts is unsure by about that much, and those from the blank were mostly more negative than the measured ones.", "cells": 128, "threshold_shift_V": {"mean": -0.268, "standard_error": 0.07}, "added_thickness_angstrom": {"mean": 3.0, "standard_error": 0.023}, "slab_gap_r2SCAN_plus_HSE06_opening_eV": {"mean": 4.738, "standard_error": 0.044}, "energy_per_cation_from_crystalline_oxide_eV": {"mean": -0.116, "standard_error": 0.032}, "single_cells_shifts_V": [0.72, -0.7, 1.48, 0.06, -0.81, -0.1, 0.01, -0.41, -0.27, -0.76, -0.03, -1.0, -2.41, -0.84, -0.53, 0.09, 0.04, -0.44, -0.94, 0.39, -0.86, -0.53, -0.36, 0.32, -0.06, 0.12, -0.95, -0.92, -0.17, 0.02, -0.1, -0.16, -0.98, 0.19, 0.28, -1.07, -0.62, 0.47, 0.24, -1.57, -0.34, 0.06, 0.51, -0.85, -0.81, 1.21, 0.23, -0.59, 0.78, -0.99, -0.95, -0.76, 0.81, -0.59, 0.27, -0.13, -0.57, -0.81, -0.04, -0.65, 0.09, 0.05, 1.39, 0.33, -0.74, -1.7, -0.71, -0.47, -0.13, 0.63, -0.51, 1.57, 1.04, -0.1, -0.9, -0.71, -0.19, 0.97, 0.1, -1.92, -1.38, -0.68, 0.14, 0.07, 0.06, -1.69, -1.0, -0.21, -0.24, -1.2, -0.2, 0.47, 1.19, -1.41, -0.66, 1.18, -1.66, -0.17, -0.28, -1.77, -1.62, -0.94, 0.29, -1.04, 0.75, 0.37, -0.72, 0.08, 1.47, -0.5, 0.61, 0.51, -0.48, 1.27, 0.3, -0.97, -1.01, -0.2, -1.84, -0.27, 0.53, -0.18, -0.56, 0.22, -0.75, -1.55, 0.82, -0.12], "report": "Means over 128 cells, each ± its standard error. Of its oxygens, 37% also bind Si and 48% Hf. Its depths have a standard deviation of 1.9 Å.\nTa: effective coordination number 4.9, with Ta–O bonds of 1.93 Å. Of its oxygens, 25% also bind Si and 58% Hf. Its depths have a standard deviation of 1.7 Å.\nAgainst the stack with no layer, Si–O–Si bridges change by −0.6 ± 0.2 a cell, and oxygens on just one Si by +1.3 ± 0.4. Against the blank, whose HfO₂ itself opens about two bridges, they change by +1.4 ± 0.2 and −2.8 ± 0.4.\nThickness added to the stack with no layer: +3.00 ± 0.02 Å. The melt was held 2.91 Å taller, by an assumed 40.1 Å³ for each added cation with its oxygen, so this thickness mostly repeats an input.\nGap of the whole slab: 4.74 ± 0.04 eV, against 5.09 in the blank. It is r²SCAN's mean of 3.62 eV, plus the 1.11 eV that HSE06 adds in 4 of the cells.\nIn r²SCAN the highest filled state lies 95% on O, with 32% in the two unmelted outer layers. In r²SCAN the lowest empty state lies 50% on Ta, 36% on O, 13% on Hf, with 10% in the two unmelted outer layers. A state's shares are as our DFT code divides it among the atoms, and another division would give other shares.\nEnergy to take in a cation from CaO (space group 225, relaxed in r²SCAN in VASP) and Ta₂O₅ (space group 15, relaxed in r²SCAN in VASP): −0.12 ± 0.03 eV. It includes what the fast quench leaves in the glass.\nr²SCAN's root mean square force on the melted atoms was 0.19 eV/Å before it relaxed them. The largest force left in a cell has a median of 0.10 eV/Å, and is at most 2.88.", "run_times": ["melt and quench of 2 cells with the learned potential PET-MAD, 64 runs (169 atoms): 2,121 to 4,996 s each on 4 vCPUs (AMD EPYC, Intel Xeon).", "r²SCAN relaxation in our DFT code, 128 runs (169 atoms): 104 to 1,045 s each on 16 vCPUs (AMD EPYC, Intel Xeon).", "HSE06 single point in our DFT code, 4 runs (169 atoms): 406 to 755 s each on 16 vCPUs (AMD EPYC)."]}